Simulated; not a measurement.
{"formula": "V7S8", "space_group": "P-1", "property": "Bader charges", "method": {"name": "r²SCAN, with Bader's analysis of the density", "program": "our DFT code", "known_error": "In our tests on over 100 crystals, our DFT code's and VASP's mean charges of an element differed by 0.01 e in the median, and by about 0.3 e at most, in perchlorates, where our DFT code's match a calculation with all the electrons."}, "notes": ["Sites are numbered by element in the order of the structure's list, and are given only where an element's atoms differ by 0.05 e or more.", "A range is over the atoms of one site, which the magnetic order or its distortion makes unlike.", "A Bader charge is not an oxidation state: in a salt it's usually smaller, and in an alloy it also counts how the atoms share the space.", "Our own script averages the atoms' charges, and gives any maximum of the density on a bond between two like atoms of a non-metal or metalloid to those atoms.", "Electrons between the atoms, as in an electride, count as an atom's unless the density has a maximum there.", "The remaining notes are on the crystal's structure and ground state.", "A non-collinear magnetic order, of which none was calculated, may be lower.", "r²SCAN can give a metal moments that are too large, or that the real one lacks, and can choose the wrong order.", "r²SCAN's large moments on V made several metals' volumes over 5% too large in our tests."], "caution": "The crystal's structure or ground state is in some doubt; see the notes after the results.", "structure": {"cell": {"a": 6.925, "b": 7.015, "c": 6.731, "alpha": 58.68, "beta": 75.11, "gamma": 60.7}, "sites": [["V", "1a", 0, 0, 0], ["V", "1c", 0, 0.5, 0], ["V", "1d", 0.5, 0, 0], ["V", "2i", -0.0053, 0.7317, 0.498], ["V", "2i", 0.4914, 0.259, 0.4848], ["S", "2i", 0.1669, 0.0392, 0.2588], ["S", "2i", 0.1694, 0.549, 0.2385], ["S", "2i", 0.334, 0.9603, 0.7484], ["S", "2i", 0.3326, 0.4561, 0.7438]], "relaxed_in": "r²SCAN", "starting_structure": "a calculated one from the Alexandria database"}, "values": {"mean_charges_e": {"V": 1.37, "S": -1.2}, "charges_of_unlike_sites_e": {"V1": 1.34, "V2": 1.35, "V3": 1.4, "V4": {"from": 1.31, "to": 1.4}, "V5": {"from": 1.35, "to": 1.45}, "S1": -1.24, "S2": -1.18, "S3": -1.19, "S4": -1.18}, "mean_basin_volumes_Å3": {"V": 10.2, "S": 21.6}}, "ground_state": {"method": "r²SCAN", "program": "our DFT code", "energy_above_hull_meV_per_atom": 8, "magnetic_order": "ferrimagnetic", "kind_of_order_is_decided_in_this_method": false}, "notes_on_the_results": {"notes": ["The remaining notes are on the crystal's structure and ground state.", "The magnetic order is undecided, since the lowest states are too close to rank with confidence.", "In its magnetic order, a distortion shifts atoms by up to 0.04 Å, which is averaged out in the structure that is given.", "The ground state's bands, in r²SCAN, touch or overlap only slightly, and that functional can close a real gap."]}, "run_times": {"this_property": ["Our DFT code, r²SCAN single point with Bader charges (15 atoms, 360 k-points, spin-polarised): 2.1 min on 16 vCPUs (AMD EPYC)."]}}